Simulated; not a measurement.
{"formula": "Al2(SeO3)3", "space_group": "P6_3/m", "property": "band gap", "method": {"name": "HSE06, without phonons or spin–orbit coupling, but for the values that name the coupling", "program": "dft"}, "structure": {"cell": {"a": 7.749, "c": 7.12}, "sites": [["Al", "4f", "1/3", "2/3", 0.0562], ["Se", "6h", 0.3119, 0.0389, 0.25], ["O", "6h", 0.1264, 0.5302, 0.25], ["O", "12i", 0.1836, 0.755, 0.5646]], "relaxed_in": "r²SCAN", "starting_structure": "a guess, made by putting other elements into another crystal's structure, and relaxing or resizing it with learned potentials"}, "values": {"band_gap_eV": 6.37, "gap_type": "indirect", "valence_top_at": "Γ", "conduction_bottom_at": "M", "least_direct_gap_eV": 6.41, "least_direct_gap_at": "Γ", "band_gap_with_spin_orbit_eV": 6.35}, "ground_state": {"method": "r²SCAN", "program": "dft", "energy_above_hull_meV_per_atom": 0, "band_gap_eV": 5.34, "magnetic_order": "none"}, "notes_on_the_results": {"notes": ["The gap with spin–orbit coupling is HSE06's, less the 0.02 eV that the coupling takes from the gap in r²SCAN on this structure."], "on_the_method": {"known_error": "In our tests on 19 crystals other than halides to which it gave over 6 eV, HSE06 missed the measured gap, mostly an edge of absorption, by 0.65 eV on average, and was usually too narrow."}}, "run_times": {"this_property": ["HSE06 single point with band energies (28 atoms, 3×3×3 k-mesh, bands at 8 k-points): 41 s on 16 vCPUs (AMD EPYC).", "r²SCAN+SOC single point with band energies (28 atoms, 36 k-points, with a search for the band edges over many further k-points): 19 s on 16 vCPUs (AMD EPYC).", "Together these used 16 vCPU-minutes.", "Of these, the runs added for a study of the band edges with spin–orbit coupling (methods run: r²SCAN+SOC) used 5.1 vCPU-minutes.", "A calculation may also rest on runs that weren't added for it."]}}